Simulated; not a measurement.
{"formula": "MoZn7", "space_group": "Fm-3m", "property": "surface energy and work function", "of": {"face": "(1 0 0)", "termination": "half a plane of Zn, with MoZn3 at 1.93 Å beneath it as cut"}, "method": {"name": "r²SCAN on a slab", "program": "dft", "known_error": "In our r²SCAN tests, work functions were 0.2 eV too low on average and up to 0.7 (37 faces of 16 crystals), and five elements' mean surface energies within 21% of measurement; compounds' are untested."}, "notes": ["The surface stress is rough: in our test on one face of a metal, it went from 0.8 to 1.9 N/m with the mesh and the thickness.", "The cut leaves half of one plane on each side, and a face that ends in a whole plane can have very different values.", "The cut breaks 53.9 Zn–Zn (2.72 Å) and 13.5 Mo–Zn (2.72 Å) bonds per nm², for the two new faces together.", "The slab is bare and stoichiometric. A learned potential (PET-OMat) chose its cut and starting positions, from which r²SCAN relaxed it. A reconstruction may have been missed, and no other thickness was tried."], "caution": "Some of these results are doubtful; see the notes after them.", "structure": {"cell": {"a": 7.703}, "sites": [["Mo", "4a", 0, 0, 0], ["Zn", "4b", 0.5, 0.5, 0.5], ["Zn", "24d", 0, 0.25, 0.25]], "relaxed_in": "r²SCAN", "starting_structure": "a calculated one from the Materials Project", "slab": {"atoms": 24, "thickness_A": 11.6, "surface_cell": {"a": 5.45, "b": 5.45, "gamma": 90.0}}}, "values": {"surface_energy_J_per_m2": 1.24, "work_function_eV": 4.33, "tensile_surface_stress_averaged_over_directions_N_per_m": 1.3, "outer_atoms_move_out_from_slab_middle_A": {"Zn": -0.33}}, "ground_state": {"method": "r²SCAN", "program": "dft", "energy_above_hull_meV_per_atom": 23, "magnetic_order": "none"}, "notes_on_the_results": {"notes": ["Relaxing forms new Mo–Zn bonds of 2.65 Å in place of severed ones.", "It moves Zn atoms by up to 2.3 Å, so the values are of a face that has rearranged, and may no longer end as it was cut."]}, "run_times": {"this_property": ["The learned potential PET-OMat, first guess at the structure, which DFT may not use (8 atoms): 8 s on 4 vCPUs (Intel Xeon).", "The learned potential PET-OMat, screening and relaxations of candidate slabs, 3 runs (at most 112 atoms): from 67 s (1 face) to 2.7 min (7 faces) on 16 vCPUs (AMD EPYC), summing to 5.0 min.", "r²SCAN relaxation in a fixed cell, 3 runs (cell with vacuum): from 70 s (24 atoms, 49 k-points, 6 steps) to 3.6 min (24 atoms, 49 k-points, 5 steps) on 4 vCPUs (Intel Xeon 6975P-C), summing to 6.6 min.", "r²SCAN single point, 5 runs: from 24 s (8 atoms, 1,500 k-points) to 3.5 min (24 atoms, 100 k-points, cell with vacuum) on 4 vCPUs, summing to 7.2 min.", "r²SCAN single point (32 atoms, 80 k-points, cell with vacuum): 80 s on 16 vCPUs (AMD EPYC).", "Together these used 2.6 vCPU-hours.", "These runs were for 3 cuts of its faces together."]}}